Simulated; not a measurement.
{"formula": "Hf3Ir2Zn", "space_group": "Cmmm", "property": "electric field gradients and quadrupole couplings", "method": {"name": "r²SCAN", "program": "dft", "known_error": "These runs use's own PAW data, which differ from the ground state's."}, "notes": ["The gradients are for atoms at rest. Vzz is the tensor's principal value of largest size. A coupling is the size of eQVzz/h, for the isotope's tabulated quadrupole moment Q (Stone, IAEA, INDC(NDS)-0833, 2021). A site's number counts its element's sites in the structure's order.", "Spin–orbit coupling is left out, which can move the gradients at and beside Hf and Ir. In our tests it moved some heavy elements' by next to nothing, and Bi's in Bi₂Se₃ by over half."], "caution": "Some of these results are doubtful; see the notes after them.", "values": {"sites": {"Hf1": {"Vzz_1e21_V_per_m2": -19.1, "asymmetry": 0.71, "isotope": "177Hf", "quadrupole_coupling_size_MHz": 1555, "highest_NQR_line_MHz": 315}, "Hf2": {"Vzz_1e21_V_per_m2": -11.6, "asymmetry": 0.59, "isotope": "177Hf", "quadrupole_coupling_size_MHz": 944, "highest_NQR_line_MHz": 195}, "Ir": {"Vzz_1e21_V_per_m2": 6.9, "asymmetry": 0.13, "Vzz_axis": "along c", "isotope": "191Ir", "quadrupole_coupling_size_MHz": 136, "highest_NQR_line_MHz": 68.3}, "Zn": {"Vzz_1e21_V_per_m2": -2.19, "asymmetry": 0.14, "isotope": "67Zn", "quadrupole_coupling_size_MHz": 6.47, "highest_NQR_line_MHz": 1.93}}}, "structure": {"cell": {"a": 4.52, "b": 13.539, "c": 3.428}, "sites": [["Hf", "2a", 0, 0, 0], ["Hf", "4i", 0, 0.3314, 0], ["Ir", "4j", 0, 0.1652, 0.5], ["Zn", "2c", 0.5, 0, 0.5]], "relaxed_in": "r²SCAN", "starting_structure": "a calculated one from the Alexandria database"}, "ground_state": {"method": "r²SCAN", "program": "dft", "energy_above_hull_meV_per_atom": 77, "magnetic_order": "none"}, "notes_on_the_results": {"notes": ["By Löwdin's projections in the DFT code, Ir's d orbitals hold 8.00 electrons, and dxy + dx²−y² − (dxz + dyz)/2 − dz² is −0.06, with z along the axis of Vzz. These counts move charge from anions to cations, so they compare only between sites with like neighbours, and to about 0.03 electron. A positive imbalance makes Vzz more positive, but uneven p orbitals, which aren't counted, often outweigh it.", "The gradient at Ir is less sure than the known error says.", "At Hf1, Hf2 and Zn, a coarser mesh of k-points may change the gradient by up to a quarter, or by 0.04 × 10²¹ V/m² where it is small."]}, "run_times": {"this_property": ["r²SCAN single point with electric field gradients (6 atoms, 3,900 k-points): 87 s on 4 vCPUs (Intel Xeon).", "r²SCAN single point with electric field gradients on a coarser k-mesh as a check (6 atoms, 1,800 k-points): 87 s on 4 vCPUs (Intel Xeon).", "r²SCAN single point (6 atoms, 864 k-points): 39 s on 4 vCPUs (AMD EPYC).", "Together these used 14 vCPU-minutes."]}}